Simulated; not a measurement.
{"formula": "TbAl3", "space_group": "R-3m", "property": "Bader charges", "method": {"name": "r²SCAN, with Bader's analysis of the density", "program": "our DFT code", "known_error": "In our tests on ten compounds of lanthanides with 4f in the core, our DFT code's charge on the lanthanide was 0.03 to 0.08 e higher than VASP's, and no other element's differed by more."}, "notes": ["Sites are numbered by element in the order of the structure's list, and are given only where an element's atoms differ by 0.05 e or more.", "A Bader charge is not an oxidation state: in a salt it's usually smaller, and in an alloy it also counts how the atoms share the space.", "Our own script averages the atoms' charges, and gives any maximum of the density on a bond between two like atoms of a non-metal or metalloid to those atoms.", "Electrons between the atoms, as in an electride, count as an atom's unless the density has a maximum there.", "The remaining notes are on the crystal's structure and ground state.", "Tb is calculated as trivalent, with its 4f electrons held in the core, so their moment and levels are left out. Its PAW file is pslibrary's, regenerated with an added f projector that was set by agreement with VASP."], "caution": "The crystal's structure or ground state is in some doubt; see the notes after the results.", "values": {"mean_charges_e": {"Tb": 1.11, "Al": -0.37}, "charges_of_unlike_sites_e": {"Tb1": 1.15, "Tb2": 1.1, "Tb3": 1.11, "Al1": -0.32, "Al2": -0.43, "Al3": -0.34}, "mean_basin_volumes_Å3": {"Tb": 17.7, "Al": 19.8}}, "structure": {"cell": {"a": 6.101, "c": 35.823}, "sites": [["Tb", "3a", 0, 0, 0], ["Tb", "6c", 0, 0, 0.1307], ["Tb", "6c", 0, 0, 0.4001], ["Al", "9e", 0.5, 0, 0], ["Al", "18h", 0.1481, 0.8519, 0.7328], ["Al", "18h", 0.1632, 0.8368, 0.1997]], "relaxed_in": "r²SCAN", "starting_structure": "a calculated one from the Materials Project"}, "ground_state": {"method": "r²SCAN", "program": "our DFT code", "energy_above_hull_meV_per_atom": 15, "magnetic_order_without_4f_moments": "none"}, "notes_on_the_results": {"notes": ["The remaining notes are on the crystal's structure and ground state.", "The crystal lies 15 meV per atom above another structure of this formula, one from the Materials Project in space group P6_3/mmc."]}, "run_times": {"this_property": ["Our DFT code, r²SCAN single point with Bader charges (20 atoms, 256 k-points): 14 s on 16 vCPUs (AMD EPYC)."]}}